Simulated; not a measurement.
{"formula": "FeOF", "space_group": "P2_1", "property": "band gap", "method": {"name": "HSE06, without phonons or spin–orbit coupling", "program": "dft", "known_error": "In our tests on 44 magnetic insulators of 3d metals, HSE06 missed the measured gap, mostly an edge of absorption, by 0.7 eV on average, and was usually too wide."}, "notes": ["Excitations within a partly filled d shell can absorb light far below this gap.", "Coordinates of k are in the reciprocal axes of the conventional cell.", "The remaining notes are on the crystal's structure and ground state.", "r²SCAN+U can choose the wrong magnetic order, or give one to a crystal that really has none."], "caution": "The crystal's structure or ground state is in some doubt; see the notes after the results.", "structure": {"cell": {"a": 4.685, "b": 4.719, "c": 9.019, "beta": 90.09}, "sites": [["Fe", "2a", 0.1995, 0, 0.0842], ["Fe", "2a", 0.2167, 0.0172, 0.7492], ["Fe", "2a", 0.2908, 0.9443, 0.4166], ["O", "2a", 0.055, 0.8064, 0.914], ["O", "2a", 0.0626, 0.7991, 0.2533], ["O", "2a", 0.4363, 0.1589, 0.5831], ["F", "2a", 0.042, 0.7768, 0.5828], ["F", "2a", 0.4466, 0.1992, 0.9184], ["F", "2a", 0.4606, 0.1816, 0.2485]], "relaxed_in": "r²SCAN+U (U = 2.5 eV on Fe)", "starting_structure": "a calculated one from the Materials Project"}, "values": {"band_gap_eV": 3.53, "gap_type": "indirect", "valence_top_at": "zone-boundary point k = (0.5, 0, 0)", "conduction_bottom_at": "Γ", "least_direct_gap_eV": 3.58, "least_direct_gap_at": "zone-boundary point k = (0.5, 0, 0)", "sizes_of_the_largest_moments_within_atomic_spheres_μB": {"Fe": 3.91}}, "measured": ["Measured on FeOF (P42/mnm): ordered moment 4.8 μB (for Fe, 4.2 K)."], "ground_state": {"method": "r²SCAN+U", "program": "dft", "energy_above_hull_meV_per_atom": 19, "band_gap_eV": 2.51, "magnetic_order": "antiferromagnetic"}, "notes_on_the_results": {"notes": ["The remaining notes are on the crystal's structure and ground state.", "Another structure of this formula, one from the Materials Project in space group P4_2/m, lies 17 meV per atom below the crystal."]}, "run_times": {"this_property": ["HSE06 single point with band energies (18 atoms, 50 k-points, bands at 8 k-points, spin-polarised): 81 s on 16 vCPUs (Intel Xeon)."]}}